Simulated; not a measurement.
{"formula": "CsSrTiBr6", "space_group": "P1", "property": "magnetic ground state among collinear orders", "method": {"name": "r²SCAN+U+rVV10 (U = 1.4 eV on Ti)", "program": "dft", "known_error": "On oxides and halides with a U in our tests, it told rightly whether a magnet has a net moment or is an antiferromagnet in 158 of 184, missed measured ordered moments by 0.3 μB on average, and gave an order to 10 of 11 that really have none. Its competing phases and elements may have used any of our builds. Put on one zero, their energies agreed within 0.13 meV per atom in nine of ten, but about one magnetic run in fifty ended in another state."}, "notes": ["The moments are spins alone, and a site's is that within a sphere whose radius is about 0.4 of its atom's shortest bond.", "In our tests on five chlorides and bromides, the gap in r²SCAN with a U was up to 1.5 eV too narrow.", "A U can give moments to a compound with one d electron that really has none, as it does the metal SrVO₃, and VO₂, whose ions really pair.", "With a U, an order of the d orbitals can distort a crystal far more than it really does."], "caution": "Some of these results are doubtful; see the notes after them.", "structure": {"cell": {"a": 6.347, "b": 7.287, "c": 7.326, "alpha": 60.75, "beta": 89.6, "gamma": 89.51}, "sites": [["Cs", "1a", 0, 0, 0], ["Sr", "1a", 0.3945, 0.3323, 0.3296], ["Ti", "1a", 0.2909, 0.6698, 0.6637], ["Br", "1a", 0.0474, 0.9969, 0.5344], ["Br", "1a", 0.0483, 0.5391, 0.4699], ["Br", "1a", 0.0493, 0.4701, 0.9964], ["Br", "1a", 0.5185, 0.3336, 0.7402], ["Br", "1a", 0.5212, 0.9123, 0.3359], ["Br", "1a", 0.5228, 0.7402, 0.9097]], "relaxed_in": "r²SCAN+U+rVV10 (U = 1.4 eV on Ti)", "starting_structure": "a calculated one from the Alexandria database"}, "values": {"magnetic_order": "ferromagnetic", "kind_of_order_is_decided_in_this_method": false, "net_moment_μB_per_formula_unit": 1.0, "magnetisation_T": 0.039, "site_moments_μB": {"Ti": 0.88}, "list_of_orders": [{"order": "parallel spins", "energy_meV_per_magnetic_atom": 0}, {"order": "spins opposed in all of the Ti–Ti pairs at 6.35 Å, none at 7.29 Å and none at 7.33 Å", "energy_meV_per_magnetic_atom": 0.1}, {"order": "spins opposed in none of the Ti–Ti pairs at 6.35 Å, all at 7.29 Å and all at 7.33 Å", "energy_meV_per_magnetic_atom": 0.2}, {"order": "spins opposed in none of the Ti–Ti pairs at 6.35 Å, all at 7.29 Å and none at 7.33 Å", "energy_meV_per_magnetic_atom": 0.2}]}, "ground_state": {"method": "r²SCAN+U+rVV10", "program": "dft", "energy_above_hull_meV_per_atom": 62}, "notes_on_the_results": {"notes": ["By their coarse meshes of k-points, the list's energies can be several meV off.", "The lowest orders that were compared lie within 1 meV per magnetic atom of each other, so in this method the crystal would order only below about 10 K, if at all, unless other pairs of spins couple more strongly.", "The crystal's relaxation moved far from the starting structure.", "The crystal's relaxation began in space group P312 with 9 atoms in the primitive cell, and didn't keep that symmetry.", "The magnetic order is undecided, since the lowest states are too close to rank with confidence. One of them has opposed spins and no net moment, and the values are for another.", "This is the lowest state found from 13 collinear starts. The list's distances and energies, per Ti, are from rougher runs with fewer k-points, on the structure relaxed from parallel spins. With the full k-points, and relaxed only where that promised a gain, the best other state lies 0.1 meV per Ti higher. The gap depends on the order: in r²SCAN+U+rVV10 and on the same k-points, another state, with opposed spins and no net moment, has a gap that is 0.07 eV wider. In the rougher runs, an opposed order at +0.3 meV per Ti has a gap in r²SCAN+U+rVV10 that is 0.14 eV wider than parallel spins'. The list leaves out further states, from +0.2 up.", "The electrons with a U may settle in several states, and this is the lowest that a search found in this cell. The orbitals with a U have less symmetry than the starting structure, and the atoms were free to follow. A run that starts from free atoms' orbitals, with high parallel spins, ends instead in a metal. That lies 49 meV per atom above the lowest state that a search of the orbitals finds, with both on a starting guess that a learned potential had relaxed and DFT hadn't."]}}